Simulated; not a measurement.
{"formula": "LiSr2Pd4As3", "space_group": "P-4m2", "property": "optical response and colour of a metal", "method": {"name": "r²SCAN", "program": "dft", "known_error": "In our tests on 21 metals, its reflectance near 633 nm missed the measured one by 4 percentage points in the median, but by 19 to 28 in copper, TiN and AuAl₂, and in an earlier test by 38 in VN."}, "notes": ["The spectrum is that of independent particles, without local fields or spin–orbit coupling. The free electrons' damping isn't calculated, but taken as 0.1 eV. The transitions between bands are smeared by 0.1 eV, and their lifetimes, which would smooth peaks and dips, are left out.", "The lowest plasmon is taken as the first energy at which ε₁ rises through zero with an ε₂ under 2, or under 5 if that zero is sharp. The strongest peak of energy loss can lie far higher. Over 8 eV ε₁ often grazes zero, so the plasmon can be many eV wide, and another zero could have counted. Its energy hasn't been tested against measurement."], "values": {"unscreened_plasma_energy_of_free_electrons_eV": 3.39, "least_unscreened_plasma_energy_over_polarisations_eV": 2.7, "polarisation_of_plasmon_and_onset": "across c", "lowest_plasmon_eV": 13.35, "interband_onset_eV": null, "reflectance_percent": {"450 nm": 36, "550 nm": 47, "633 nm": 45, "650 nm": 45}, "permittivity_at_633_nm": {"ε1": -3.1, "ε2": 10}, "interband_ε2": {"0.5 eV": 43, "0.75 eV": 30, "1 eV": 20, "1.25 eV": 19, "1.5 eV": 16, "2 eV": 9.3, "3 eV": 8.2, "5 eV": 5.1}, "plasmonic_quality_−ε1/ε2_at_633_nm": 0.3, "colour_CIELAB": {"L*": 74, "a*": -5, "b*": 10, "C*": 11}, "sunlight_absorbed_by_an_opaque_piece_percent": 49, "daylight_through_a_10_nm_film_percent": 42, "width_of_hyperbolic_range_eV": 0.0, "absorption_of_a_small_sphere_in_water_um2_per_um3": {"400 to 700 nm": 23, "700 to 1350 nm": 10}, "mean_interband_ε2_from_800_to_2500_nm": 24}, "structure": {"cell": {"a": 4.351, "c": 10.258}, "sites": [["Li", "1a", 0, 0, 0], ["Sr", "2g", 0, 0.5, 0.251], ["Pd", "1c", 0.5, 0.5, 0.5], ["Pd", "1d", 0, 0, 0.5], ["Pd", "2g", 0, 0.5, 0.8749], ["As", "1b", 0.5, 0.5, 0], ["As", "2g", 0, 0.5, 0.6336]], "relaxed_in": "r²SCAN", "starting_structure": "a calculated one from the Alexandria database"}, "ground_state": {"method": "r²SCAN", "program": "dft", "energy_above_hull_meV_per_atom": 16, "magnetic_order": "none"}, "notes_on_the_results": {"notes": ["A reflectance is a flat surface's at normal incidence, and the colour is that of its mirror reflection in daylight. They and ε are means over polarisations. The film is free-standing, and the sunlight is AM1.5G. The sphere is far smaller than the wavelength, and a value for a range is a mean over photon energy.", "The crystal is so anisotropic that the film is calculated from the whole tensor of ε, and not from its mean. The film's value is the daylight that passes through flat grains which are much wider than the wavelength, averaged over all their orientations, for unpolarised light that falls face on. A single crystal 10 nm thick would pass 39 to 48%, depending on its orientation. A film whose grains are far smaller than its thickness would pass 43%, by Bruggeman's effective medium. We haven't tested either model of the grains against a measured film, and grains of a size between them can give a value outside both.", "The free electrons' plasma energy is 3.39 eV (3.7 across c and 2.7 along c). The plasmon is given for light polarised across c, where the crystal conducts best. That polarisation's ε₁ first rises through zero at 1.51 eV, but with an ε₂ of 7.8 that is too damped to count as a plasmon. The lowest zero that is sharp, or has little loss, is the plasmon at 13.35 eV. By axis, the lowest plasmons are: none under 8 eV (a zero at 1.51 eV is too damped) across c and 2.86 eV (a zero at 0.39 eV is too damped) along c.", "Up to 8 eV, the mean ε₂ of the transitions between bands has a local peak of 8.4 at 3.1 eV. For light polarised across c, the ε₂ of the transitions between bands is already over 1 at 0.3 eV, the lowest energy that is looked at, so no onset is given. A clear window, in which it stays under 1 just above the plasmon, is looked for only where the plasmon lies under 5 eV.", "At 633 nm, by axis, ε is 3.5 + 7.4i across c and −16 + 16i along c. Depending on the polarisation, it reflects 31% across c and 74% along c, a contrast of 43 points.", "Between 0.5 and 5 eV, a small sphere of it in water absorbs with its most prominent peak at 2.64 eV, where its cross-section for each volume is 45 μm² per μm³ and ε is −3.2 + 2.7i for the polarisation that absorbs most. By 5 eV that cross-section has risen further, to 57. The sphere's plasmon needs ε₁ near −3.5 and a small ε₂.", "From 1.51 eV to 2.85 eV, ε₁ is negative for one polarisation and positive for another, and that is the widest of several such stretches. But to count as hyperbolic it has to be larger in size than ε₂ in both, and no such range is 0.05 eV wide. Within that stretch it comes nearest at 2.36 eV, where ε is 5.2 + 7.9i across c and −8.4 + 3.9i along c."]}, "run_times": {"this_property": ["r²SCAN single point with independent-particle optics (10 atoms, 294 k-points, 147-point k-mesh for the optics, 159 bands, k·p interpolation between the k-points): 85 s on 4 vCPUs (Intel Xeon)."]}}